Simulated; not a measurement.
{"formula": "Ni2MnV3(PO4)6", "space_group": "P1", "property": "refractive index and optical absorption", "method": {"name": "r²SCAN+U by independent particles, moved to HSE06's gap, without excitons, local fields, phonons or spin–orbit coupling", "program": "dft", "known_error": "We have no test on magnets, and in our tests on 54 other crystals with direct gaps over 1.2 eV, it missed the refractive index measured below the gap by 3% on average."}, "notes": ["HSE06 can hold up moments and open a false gap in a compound that is really a metal, as many with one d electron or a mixed valence are.", "The onsets share the error of HSE06's gap. In our tests on 44 magnetic insulators of 3d metals, HSE06 missed the measured gap, mostly an edge of absorption, by 0.7 eV on average, and was usually too wide.", "Coordinates of k are in the reciprocal axes of the conventional cell.", "The remaining notes are on the crystal's structure and ground state.", "In our tests on oxides, the gap in r²SCAN with a U missed measured ones by 0.5 eV on average, and was about as often too wide as too narrow.", "r²SCAN+U can choose the wrong magnetic order, or give one to a crystal that really has none.", "With a U, an order of the d orbitals can distort a crystal far more than it really does."], "caution": "Some of these results are doubtful; see the notes after them.", "values": {"refractive_index_at_long_wavelengths": 1.96, "electronic_permittivity": 3.85, "refractive_index_at_589_nm": 1.62, "refractive_index_at_589_nm_by_polarisation": {"at 29° from c": 1.4, "at 58° from a": 1.67, "at 49° from b": 1.82}, "birefringence_at_long_wavelengths": 0.128, "birefringence_at_589_nm": 0.412, "abbe_number": null, "onset_of_direct_absorption_at_1_per_μm_eV": 1.61, "onset_above_band_gap_eV": 0.01, "onset_of_direct_absorption_at_10_per_μm_eV": 1.65, "direct_absorption_at_589_nm_per_μm": 5.0, "efficiency_of_an_ideal_solar_cell_0.5_μm_thick_by_direct_absorption_percent": 24.9}, "structure": {"cell": {"a": 8.284, "b": 8.35, "c": 8.459, "alpha": 60.62, "beta": 61.43, "gamma": 61.52}, "sites": [["Ni", "1a", 0, 0, 0], ["Ni", "1a", 0.4979, 0.5035, 0.4989], ["Mn", "1a", 0.1364, 0.1446, 0.1429], ["V", "1a", 0.3559, 0.3582, 0.3557], ["V", "1a", 0.6414, 0.6473, 0.6412], ["V", "1a", 0.8573, 0.8629, 0.8588], ["P", "1a", 0.0469, 0.752, 0.4568], ["P", "1a", 0.2499, 0.5423, 0.9567], ["P", "1a", 0.4545, 0.0435, 0.7456], ["P", "1a", 0.5402, 0.9598, 0.2478], ["P", "1a", 0.7508, 0.4573, 0.0416], ["P", "1a", 0.9503, 0.254, 0.5455], ["O", "1a", 0.0125, 0.81, 0.6148], ["O", "1a", 0.0555, 0.9156, 0.2582], ["O", "1a", 0.09, 0.7401, 0.9476], ["O", "1a", 0.1158, 0.3262, 0.4944], ["O", "1a", 0.1854, 0.3824, 0.9929], ["O", "1a", 0.2478, 0.5902, 0.4328], ["O", "1a", 0.2581, 0.0463, 0.8976], ["O", "1a", 0.3226, 0.4966, 0.1147], ["O", "1a", 0.3828, 0.9959, 0.181], ["O", "1a", 0.4095, 0.5639, 0.7578], ["O", "1a", 0.441, 0.244, 0.5824], ["O", "1a", 0.4924, 0.1189, 0.3203], ["O", "1a", 0.5105, 0.8839, 0.6681], ["O", "1a", 0.5562, 0.7598, 0.4121], ["O", "1a", 0.588, 0.4365, 0.2395], ["O", "1a", 0.6124, 0.0042, 0.8138], ["O", "1a", 0.6806, 0.5055, 0.8811], ["O", "1a", 0.7392, 0.9505, 0.0921], ["O", "1a", 0.751, 0.4179, 0.5672], ["O", "1a", 0.8148, 0.6148, 0.0094], ["O", "1a", 0.8871, 0.6805, 0.4973], ["O", "1a", 0.9103, 0.2582, 0.0527], ["O", "1a", 0.9441, 0.0953, 0.7441], ["O", "1a", 0.978, 0.1912, 0.395]], "relaxed_in": "r²SCAN+U (U = 2.4 eV on Ni, 1.7 eV on Mn and 1 eV on V)", "starting_structure": "a calculated one from the Materials Project"}, "ground_state": {"method": "r²SCAN+U", "program": "dft", "energy_above_hull_meV_per_atom": 35, "magnetic_order": "ferromagnetic", "kind_of_order_is_decided_in_this_method": false}, "notes_on_the_results": {"notes": ["Every transition is moved up by 1.24 eV, which makes the least direct gap 1.61 eV, as in HSE06. That is also its band gap, to within 0.02 eV.", "The transition across r²SCAN+U's least direct gap, at a point near k = (0.58, 0.38, 0.46), is weak: its Kane energy 2|p|²/m is 0.02 eV, as a mean over polarisations. No transition at that point up to 3.0 eV higher has a mean Kane energy of 1 eV. But absorption is strong just above that gap, so the transition across the least direct gap doesn't describe the edge.", "The polarisations' onsets lie close together: their spread, from where one reaches 1 per μm to where all do, is 0.02 eV.", "Up to 9 eV, the mean ε₂, smoothed by 0.1 eV, has 6 peaks, of which the lowest in energy and the most prominent are 2.4 at 1.7 eV, 2.0 at 4.1 eV, 2.4 at 5.1 eV and 2.1 at 7.6 eV.", "Light of 589 nm lies above the direct gap, so the index there is the real part of a complex one, which we haven't tested and which can change fast with the wavelength. The mean index rises by 0.2578 from 656 to 486 nm, for an Abbe number of 2.4, which doesn't count, since the crystal absorbs at or near those wavelengths.", "Sunlight (AM1.5G) offers 25.4 mA/cm² above the band gap of 1.60 eV, of which a film 500 nm thick on a mirror, with no reflection at its front, absorbs 20.9. With only the radiative loss of a perfect absorber with that gap, a film's efficiency would be 24.9%. That is as uncertain as the absorption near the edge.", "The shift exceeds the gap that it corrects, so the strength of the absorption near the edge is uncertain. Where that absorption is strong, the index is uncertain too, even at long wavelengths. In a magnet one shift for all transitions is crude, and those within an ion's own shell, which colour many such crystals, are missing.", "The remaining notes are on the crystal's structure and ground state.", "The crystal's relaxation began in space group R3 with 36 atoms in the primitive cell, and didn't keep that symmetry.", "The magnetic order is undecided, since the lowest states are too close to rank with confidence."]}, "run_times": {"this_property": ["HSE06 single point with band energies (36 atoms, 3×3×3 k-mesh, bands at 9 k-points, spin-polarised): 3.0 min on 32 vCPUs (AMD EPYC).", "r²SCAN+U single point with independent-particle optics (36 atoms, 180 k-points, 45-point k-mesh for the optics, 265 bands, k·p interpolation between the k-points, spin-polarised): 6.5 min on 16 vCPUs (AMD EPYC).", "r²SCAN+U single point with independent-particle optics (36 atoms, 180 k-points, 1 k-point for the optics, 71 empty bands, spin-polarised): 12 min on 16 vCPUs (AMD EPYC).", "Together these used 6.6 vCPU-hours."]}}